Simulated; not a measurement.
{"formula": "Mg2Cd2TeSe3", "space_group": "C2", "property": "refractive index and optical absorption", "method": {"name": "r²SCAN+rVV10 by independent particles, moved to HSE06's gap, without excitons, local fields, phonons or spin–orbit coupling", "program": "dft", "known_error": "In our tests on 54 crystals with direct gaps over 1.2 eV, it missed the refractive index measured below the gap by 3% on average, while Abbe numbers were about a quarter too high, and absorption near the edge was often only half the measured."}, "notes": ["The onsets share the error of HSE06's gap. In our tests on 150 semiconductors to which it gave 1 to 4 eV, HSE06 missed the measured gap by 0.3 eV on average, and was up to about 1 eV too narrow in ionic ones.", "The remaining notes are on the crystal's structure and ground state.", "The gap in r²SCAN+rVV10 is typically 20 to 30% too narrow, by our tests.", "With spin–orbit coupling a gap in r²SCAN+rVV10 is usually too narrow, so it needn't be nearer the real one than the gap without."], "caution": "Some of these results are doubtful; see the notes after them.", "structure": {"cell": {"a": 13.672, "b": 6.128, "c": 6.129, "beta": 116.44}, "sites": [["Mg", "4c", 0.132, 0, 0.3975], ["Cd", "4c", 0.128, 0.4753, 0.8691], ["Te", "2a", 0, 0.7496, 0], ["Se", "2b", 0, 0.2245, 0.5], ["Se", "4c", 0.25, 0.2359, 0.2595]], "relaxed_in": "r²SCAN+rVV10", "starting_structure": "a calculated one from the Open Quantum Materials Database"}, "values": {"refractive_index_at_long_wavelengths": 2.33, "electronic_permittivity": 5.41, "refractive_index_at_589_nm": 2.5, "refractive_index_at_589_nm_by_polarisation": {"at 17° from a": 2.5, "along b": 2.5, "at 43° from c": 2.51}, "birefringence_at_long_wavelengths": 0.007, "birefringence_at_589_nm": 0.011, "abbe_number": null, "onset_of_direct_absorption_at_1_per_μm_eV": 2.45, "onset_above_band_gap_eV": 0.06, "onset_of_direct_absorption_at_10_per_μm_eV": 3.65, "direct_absorption_at_589_nm_per_μm": 0, "efficiency_of_an_ideal_solar_cell_0.5_μm_thick_by_direct_absorption_percent": 13.2}, "ground_state": {"method": "r²SCAN+rVV10", "program": "dft", "energy_above_hull_meV_per_atom": 49, "magnetic_order": "none"}, "notes_on_the_results": {"notes": ["Every transition is moved up by 0.42 eV, which makes the least direct gap 2.38 eV, as in HSE06. That is also its band gap.", "The transition across r²SCAN+rVV10's least direct gap, at Γ, is allowed: its Kane energy 2|p|²/m is 3.38 eV, as a mean over polarisations. Another strong transition lies only 0.06 eV higher, and isn't counted.", "The polarisations' onsets lie close together: their spread, from where one reaches 1 per μm to where all do, is 0.07 eV.", "Up to 9 eV, the mean ε₂, smoothed, has peaks of 9.6 at 5.8 eV and 8.5 at 7.8 eV.", "The mean index rises by 0.2041 from 656 to 486 nm, for an Abbe number of 7.4, which doesn't count, since the crystal absorbs at or near those wavelengths.", "Sunlight (AM1.5G) offers 7.7 mA/cm² above the band gap of 2.38 eV, of which a film 500 nm thick on a mirror, with no reflection at its front, absorbs 6.9. With only the radiative loss of a perfect absorber with that gap, a film's efficiency would be 13.2%.", "Spin–orbit coupling, which is left out, narrows the least direct gap by 0.17 eV, and may move the onsets by as much."]}, "run_times": {"this_property": ["HSE06 single point (8 atoms, 48 k-points): 17 s on 16 vCPUs (Intel Xeon).", "r²SCAN+rVV10 single point with independent-particle optics, 2 runs (8 atoms, 75 k-points): 29 s (1 k-point for the optics, 16 empty bands) and 4.0 min (42 empty bands) on 4 vCPUs (AMD EPYC).", "Together these used 23 vCPU-minutes."]}}